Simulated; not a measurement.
{"formula": "BiInCl4", "space_group": "C2/c", "property": "spin–orbit splittings at the band edges", "method": {"name": "r²SCAN with spin–orbit coupling", "program": "dft", "known_error": "In our tests on 11 semiconductors with no atom heavier than tellurium, r²SCAN's split-off energies were typically 5% under the measured ones (in Carrier and Wei, arXiv:cond-mat/0403409), while its gaps are usually too narrow, and its spin splittings have had only one test against measurement (Sakano et al., arXiv:1205.3005)."}, "notes": ["The bands, and so the gap, were made self-consistent with spin–orbit coupling, with no atom moved.", "The crystal has an inversion, which with time reversal keeps every level twofold, so no band's spins are split.", "Coordinates of k are in the reciprocal axes of the conventional cell.", "The remaining notes are on the crystal's structure and ground state.", "Without spin–orbit coupling, the gap in r²SCAN+rVV10 of a compound of Pb, Bi or Po can be far wider than the real one, as it is in PbTe and Bi₂Te₃.", "With spin–orbit coupling a gap in r²SCAN+rVV10 is usually too narrow, so it needn't be nearer the real one than the gap without."], "caution": "The crystal's structure or ground state is in some doubt; see the notes after the results.", "values": {"r²SCAN_gap_without_the_coupling_eV": 2.61, "r²SCAN_gap_with_the_coupling_eV": 1.9, "valence_top_at": "Γ", "conduction_bottom_at": "zone-boundary point k = (0, 1, 0)", "valence_spin_splitting_meV": 0, "valence_spin_splitting_coefficient_α_eV_Å": 0, "conduction_spin_splitting_meV": 0, "conduction_spin_splitting_coefficient_α_eV_Å": 0}, "structure": {"cell": {"a": 10.416, "b": 14.672, "c": 6.782, "beta": 129.13}, "sites": [["Bi", "4e", 0, 0.0734, 0.25], ["In", "4e", 0, 0.3592, 0.25], ["Cl", "8f", 0.2123, 0.0562, 0.7679], ["Cl", "8f", 0.1579, 0.1983, 0.2027]], "relaxed_in": "r²SCAN+rVV10", "starting_structure": "a calculated one from the Alexandria database"}, "ground_state": {"method": "r²SCAN+rVV10", "program": "dft", "energy_above_hull_meV_per_atom": 142, "magnetic_order": "none"}, "notes_on_the_results": {"notes": ["Without the coupling, neither edge is a threefold level that lies clear of the other bands, so no split-off energy is given.", "The remaining notes are on the crystal's structure and ground state.", "The crystal's relaxation moved far from the starting structure."]}, "run_times": {"this_property": ["r²SCAN single point, 2 runs (12 atoms): 13 s (36 k-points) and 34 s (112 k-points) on 4 vCPUs (Intel Xeon).", "r²SCAN single point with band energies (12 atoms, 36 k-points, bands at 80 k-points): 16 s on 16 vCPUs (Intel Xeon).", "r²SCAN single point with band energies (12 atoms, 36 k-points, bands at 22 k-points): 26 s on 4 vCPUs (Intel Xeon).", "r²SCAN+SOC single point with band energies (12 atoms, 36 k-points, with a search for the band edges over many further k-points): 14 s on 16 vCPUs (Intel Xeon).", "Together these used 13 vCPU-minutes."]}}